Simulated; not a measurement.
{"formula": "CrSi", "space_group": "P4/nmm", "property": "orbital make-up of the electronic states", "method": {"name": "r²SCAN, with Löwdin's projections of the states", "program": "our DFT code", "known_error": "In our tests on 61 crystals, our DFT code and VASP agreed within 0.05 eV on a centre and 1 point on a share nine times in ten, but another choice of orbitals often changes a share by 10 to 60% of itself, and typically moves a centre by 0.1 eV, or by 0.3 for an early metal's d and 0.7 for a metal's p."}, "notes": ["Our DFT code projects the states on free atoms' orbitals, made orthogonal by Löwdin's method, and our own script averages over energy, so counts and shares are approximate.", "A shell's centre is the mean energy of the middle 80% of its filled states, over all its element's atoms, and its marks are the means around their 10% and 90% points. Its count includes its share of the bonds, so a formally empty shell has one too.", "Energies are from the Fermi level, and states are counted down to −17 eV. A shell may have gaps between its marks, so its centre is a mean and needn't be a level. Weight in a distant band can pull a mark far out, and the centre too.", "Densities of states are of both spins, and are converged to about 5%, except beside narrow peaks and in dips. Those at the Fermi level are averaged over about 0.1 eV, so beside a steep edge they take in its tail.", "The rest of the states lies in shells that aren't named, such as most elements' outer s, or in no orbital, as between the atoms. Most metals' empty p shells aren't projected on, so their neighbours' counts and shares take in part of that weight.", "The remaining notes are on the crystal's structure and ground state.", "r²SCAN puts the magnetic metals Cr, Fe and Co too low in energy beside many of their compounds, so one that has been made can seem unstable, most of all where that element is among its competing phases."], "caution": "The crystal's structure or ground state is in some doubt; see the notes after the results.", "structure": {"origin_choice": 2, "cell": {"a": 3.007, "c": 5.116}, "sites": [["Cr", "2c", 0.25, 0.25, 0.1388], ["Si", "2c", 0.25, 0.25, 0.6341]], "relaxed_in": "r²SCAN", "starting_structure": "a calculated one from the Alexandria database"}, "values": {"filled_shells": {"Cr 3d": {"electrons_per_atom": 5.4, "centre_eV": -2.28, "lower_mark_eV": -5.4, "upper_mark_eV": -0.7}, "Si 3p": {"electrons_per_atom": 2.7, "centre_eV": -4.9, "lower_mark_eV": -10.2, "upper_mark_eV": -1.8}}, "states_at_the_fermi_level_per_eV_per_atom": 0.29, "mean_states_per_eV_per_atom_in_ranges_from_the_fermi_level": {"−1.5 to 0 eV": 0.59, "−0.3 to 0 eV": 0.38, "0 to 0.3 eV": 0.34, "0 to 1.5 eV": 0.85}, "shares_at_the_fermi_level_percent": {"Cr 3d": 86, "Si 3p": 9, "the rest": 4}, "states_at_the_fermi_level_per_eV_per_atom_of_its_element": {"Cr 3d": 0.51, "Si 3p": 0.054}}, "ground_state": {"method": "r²SCAN", "program": "our DFT code", "energy_above_hull_meV_per_atom": 97, "magnetic_order": "none"}, "notes_on_the_results": {"notes": ["Within 1.5 eV of the Fermi level the density of states, per eV and atom and averaged over about 0.1 eV, is highest (2.37) at the upper end of that range. Within 1.5 eV of the Fermi level it is lowest (0.29) at +0.05 eV.", "The remaining notes are on the crystal's structure and ground state.", "Another structure of this formula, a measured one (COD 1010034) in space group P2_13, lies 27 meV per atom below the crystal."]}, "run_times": {"this_property": ["Our DFT code, r²SCAN single point with density of states (4 atoms, 1,008 k-points, 6,292-point k-mesh for the density of states): 15 s on 4 vCPUs (AMD EPYC)."]}}